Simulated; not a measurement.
{"series": "A radical breaks one of a surface atom's bonds (the etchant: H; the surface: Si(100)-(2×1), with one H on each dimer atom; the site: 1; the bond: to *SiH (a dimer bond); the atom's end groups: H; the atom's bonds to the solid: 3; the atom that the radical attacks: the reacting one)", "what_changes": "the O atoms in its back bonds", "about": "These values are gathered from the members' own records, and the series may have further members that aren't given here. A pair of members is compared in the methods that have both. The methods disagree on it if two put it in opposite orders, each by more than any stated margin, and it's otherwise too close to tell if one is within that margin. Signs are counted likewise. A percentage is null where the mean size is within the margin. Agreement between methods doesn't show that they're right.", "quantities": [{"quantity": "the largest rise on the whole way from the reactants to the products, any desorption included, in eV", "methods_and_checks": ["Plane-wave PAW DFT on slabs in the DFT code, with no zero-point terms. A learned potential proposed the structures, r²SCAN+rVV10 converged them, and any other method is a single point on those. For five abstractions of H from silanes and germane by H or Br atoms in the gas, whose measured activation energies are 0.03 to 0.22 eV, r²SCAN+rVV10 and HSE06-D3(BJ) gave no barrier, and CCSD(T) on r²SCAN+rVV10's paths was 67% too low, so all missed our mark. The highest step of one atom's removal didn't predict the measured activation energies of eight whole etches of Si and SiO₂, and missed our mark. Three of those, all by halogens or their atoms, had a stage for which no path to a stable product was found, and the other five were off by 0.8 eV on average (about 80%). RPBE has no dispersion term, so can put a state that dispersion binds, as it does a large adsorbed molecule, far too high. The methods' agreement is therefore also counted without it. A value “on a cluster” is a hybrid's on the slab, corrected to the named method on a cluster that is cut from it, and so isn't independent of that hybrid's."], "members": [{"member": "0", "note": "No saddle was found. Its own record lists a doubt. Its path was found by leading the etchant in along one line, and a free one may react elsewhere first.", "r²SCAN+rVV10": 0.0}, {"member": "1", "note": "No saddle was found. Its own record lists a doubt. A search for the etchant's first reaction there has a record of its own. Its path was found by leading the etchant in along one line, and a free one may react elsewhere first.", "r²SCAN+rVV10": 0.0}, {"member": "2", "note": "No saddle was found. Its own record lists a doubt. Its path was found by leading the etchant in along one line, and a free one may react elsewhere first.", "r²SCAN+rVV10": 0.0}]}, {"quantity": "the reaction energy, in eV", "methods_and_checks": ["Plane-wave PAW DFT on slabs in the DFT code, with no zero-point terms. A learned potential proposed the structures, r²SCAN+rVV10 converged them, and any other method is a single point on those. For five abstractions of H from silanes and germane by H or Br atoms in the gas, whose measured activation energies are 0.03 to 0.22 eV, r²SCAN+rVV10 and HSE06-D3(BJ) gave no barrier, and CCSD(T) on r²SCAN+rVV10's paths was 67% too low, so all missed our mark. The highest step of one atom's removal didn't predict the measured activation energies of eight whole etches of Si and SiO₂, and missed our mark. Three of those, all by halogens or their atoms, had a stage for which no path to a stable product was found, and the other five were off by 0.8 eV on average (about 80%). RPBE has no dispersion term, so can put a state that dispersion binds, as it does a large adsorbed molecule, far too high. The methods' agreement is therefore also counted without it. A value “on a cluster” is a hybrid's on the slab, corrected to the named method on a cluster that is cut from it, and so isn't independent of that hybrid's."], "members": [{"member": "0", "note": "Its own record lists a doubt.", "r²SCAN+rVV10": -1.31, "CCSD(T) on a cluster": -1.24, "HSE06-D3(BJ)": -1.24, "rev-vdW-DF2": -1.36, "RPBE": -1.08, "ωB97M-V": -1.25}, {"member": "1", "note": "Its own record lists a doubt. A search for the etchant's first reaction there has a record of its own.", "r²SCAN+rVV10": -1.43, "CCSD(T) on a cluster": -1.37, "HSE06-D3(BJ)": -1.36, "rev-vdW-DF2": -1.47, "RPBE": -1.22, "ωB97M-V": -1.38}, {"member": "2", "note": "Its own record lists a doubt.", "r²SCAN+rVV10": -1.52, "CCSD(T) on a cluster": -1.48, "HSE06-D3(BJ)": -1.41, "rev-vdW-DF2": -1.59, "RPBE": -1.36, "ωB97M-V": -1.46}], "agreement": {"margin": 0.03, "all methods but CCSD(T) on a cluster and RPBE": {"on_each_member's_sign": {"agree": 3, "disagree": 0}, "on_each_pair's_order": {"agree": 3, "disagree": 0}}, "all methods": {"on_each_member's_sign": {"agree": 3, "disagree": 0}, "on_each_pair's_order": {"agree": 3, "disagree": 0}}, "HSE06-D3(BJ) against r²SCAN+rVV10": {"on_each_member's_sign": {"agree": 3, "disagree": 0}, "on_each_pair's_order": {"agree": 3, "disagree": 0}, "mean_difference": 0.0833, "mean_absolute_difference_as_percent_of_the_mean_size": 5.9, "mean_absolute_difference_in_changes_between_members_as_percent_of_their_mean_size": 19.0}, "rev-vdW-DF2 against r²SCAN+rVV10": {"on_each_member's_sign": {"agree": 3, "disagree": 0}, "on_each_pair's_order": {"agree": 3, "disagree": 0}, "mean_difference": -0.0533, "mean_absolute_difference_as_percent_of_the_mean_size": 3.8, "mean_absolute_difference_in_changes_between_members_as_percent_of_their_mean_size": 14.3}, "ωB97M-V against r²SCAN+rVV10": {"on_each_member's_sign": {"agree": 3, "disagree": 0}, "on_each_pair's_order": {"agree": 3, "disagree": 0}, "mean_difference": 0.0567, "mean_absolute_difference_as_percent_of_the_mean_size": 4.0, "mean_absolute_difference_in_changes_between_members_as_percent_of_their_mean_size": 4.8}, "CCSD(T) on a cluster against r²SCAN+rVV10": {"on_each_member's_sign": {"agree": 3, "disagree": 0}, "on_each_pair's_order": {"agree": 3, "disagree": 0}, "mean_difference": 0.0567, "mean_absolute_difference_as_percent_of_the_mean_size": 4.0, "mean_absolute_difference_in_changes_between_members_as_percent_of_their_mean_size": 14.3}, "RPBE against r²SCAN+rVV10": {"on_each_member's_sign": {"agree": 3, "disagree": 0}, "on_each_pair's_order": {"agree": 3, "disagree": 0}, "mean_difference": 0.2, "mean_absolute_difference_as_percent_of_the_mean_size": 14.1, "mean_absolute_difference_in_changes_between_members_as_percent_of_their_mean_size": 33.3}}}]}